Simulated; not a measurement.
{"formula": "Ti2Rh2Au", "space_group": "P4/mbm", "property": "optical response and colour of a metal", "method": {"name": "r²SCAN", "program": "dft", "known_error": "In our tests on 21 metals, its reflectance near 633 nm missed the measured one by 4 percentage points in the median, but by 19 to 28 in copper, TiN and AuAl₂, and in an earlier test by 38 in VN."}, "notes": ["The spectrum is that of independent particles, without local fields or spin–orbit coupling. The free electrons' damping isn't calculated, but taken as 0.1 eV. The transitions between bands are smeared by 0.1 eV, and their lifetimes, which would smooth peaks and dips, are left out.", "A reflectance is a flat surface's at normal incidence, and the colour is that of its mirror reflection in daylight. They and ε are means over polarisations. The film is free-standing and has that mean ε, and the sunlight is AM1.5G. The sphere is far smaller than the wavelength, and a value for a range is a mean over photon energy. The dip is the lowest clear local minimum from 390 to 750 nm, and its place is only rough.", "r²SCAN puts the filled d bands of Au too high, so any transitions from them begin too low, in a true metal by some tenths of an eV.", "The lowest plasmon is taken as the first energy at which ε₁ rises through zero with an ε₂ under 2, or under 5 if that zero is sharp. The strongest peak of energy loss can lie far higher. Over 8 eV ε₁ often grazes zero, so the plasmon can be many eV wide, and another zero could have counted. Its energy hasn't been tested against measurement."], "structure": {"cell": {"a": 7.261, "c": 2.95}, "sites": [["Ti", "4g", 0.1627, 0.6627, 0], ["Rh", "4h", 0.3639, 0.8639, 0.5], ["Au", "2b", 0, 0, 0.5]], "relaxed_in": "r²SCAN", "starting_structure": "a calculated one from the Alexandria database"}, "values": {"unscreened_plasma_energy_of_free_electrons_eV": 3.86, "least_unscreened_plasma_energy_over_polarisations_eV": 3.7, "polarisation_of_plasmon_and_onset": "along c", "lowest_plasmon_eV": 11.02, "interband_onset_eV": null, "reflectance_percent": {"450 nm": 51, "550 nm": 53, "633 nm": 53, "650 nm": 52}, "permittivity_at_633_nm": {"ε1": 8.2, "ε2": 25}, "dip_in_reflectance": {"wavelength_nm": 700, "reflectance_percent": 50}, "interband_ε2": {"0.5 eV": 62, "0.75 eV": 55, "1 eV": 39, "1.25 eV": 30, "1.5 eV": 26, "2 eV": 25, "3 eV": 20, "5 eV": 12}, "colour_CIELAB": {"L*": 78, "a*": 1, "b*": 2, "C*": 2}, "sunlight_absorbed_by_an_opaque_piece_percent": 43, "daylight_through_a_10_nm_film_percent": 19, "width_of_hyperbolic_range_eV": 0.0, "absorption_of_a_small_sphere_in_water_um2_per_um3": {"400 to 700 nm": 10, "700 to 1350 nm": 5.0}, "mean_interband_ε2_from_800_to_2500_nm": 42}, "ground_state": {"method": "r²SCAN", "program": "dft", "energy_above_hull_meV_per_atom": 57, "magnetic_order": "none"}, "notes_on_the_results": {"notes": ["The free electrons' plasma energy is 3.86 eV (3.7 across c and 4.2 along c). The plasmon is given for light polarised along c, where the crystal conducts best. That polarisation's ε₁ first rises through zero at 0.58 eV, but with an ε₂ of 44 that is too damped to count as a plasmon. The lowest zero that is sharp, or has little loss, is the plasmon at 11.02 eV.", "Up to 8 eV, the mean ε₂ of the transitions between bands has a local peak of 62 at 0.6 eV. For light polarised along c, the ε₂ of the transitions between bands is already over 1 at 0.3 eV, the lowest energy that is looked at, so no onset is given. A clear window, in which it stays under 1 just above the plasmon, is looked for only where the plasmon lies under 5 eV.", "At 633 nm, depending on the polarisation, it reflects 51% across c and 58% along c, a contrast of 8 points by the unrounded values.", "The absorption of a small sphere of it in water has no strong, clear peak between 0.5 and 5 eV, but rises to 36 μm² per μm³ by 5 eV. The sphere's plasmon needs ε₁ near −3.5 and a small ε₂.", "From 2.62 eV to 3.80 eV, ε₁ is negative for one polarisation and positive for another, and that is the widest of several such stretches. But to count as hyperbolic it has to be larger in size than ε₂ in both, and no such range is 0.05 eV wide. Within that stretch it comes nearest at 3.31 eV, where ε is 5.6 + 23i across c and −5.6 + 23i along c."]}, "run_times": {"this_property": ["r²SCAN single point with independent-particle optics (10 atoms, 400 k-points, 200-point k-mesh for the optics, 166 bands, k·p interpolation between the k-points): 99 s on 4 vCPUs (AMD EPYC)."]}}